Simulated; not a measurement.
{"formula": "MgInMoO4", "space_group": "Imma", "property": "core-level shift in X-ray photoemission", "of": {"line": "Mg 2p", "reference": "magnesium, in space group 194"}, "method": {"name": "r²SCAN without a U or spin–orbit coupling, with a core electron taken out of one atom in a supercell of 84 atoms, and the valence electrons relaxed (ΔSCF). Our own script subtracts the reference crystal's result", "program": "VASP 6.6.1, with our DFT code and pydefect 0.10.1 for a charged supercell's images", "known_error": "Our only tests on magnets were ten lines of Fe, Co, Ni, NiO, Co₃Sn₂S₂, CuBi₂O₄ and VN (to which r²SCAN gives moments), of which divalent Cu's lay 1.5 eV below the measured one, and the others from 0.7 below to 0.4 above, while in ionic oxides without moments most lines were about 1 eV too high."}, "notes": ["The hole leaves the supercell charged. The screening part includes a correction of +0.48 eV for its periodic images, with the electrons' permittivity of 4.2 to 4.5 that our DFT code gives in PBEsol+U.", "Where Mg is bonded to oxygen or fluorine, as here, its line is less sure than usual. In our tests on oxides, a second code's shifts differed from VASP's by 0.3 to 0.5 eV.", "Counted from the valence band's top, as the known error's measurements of such crystals are too, a shift tells as much of that top as of the atom's charge. Counted from the Fermi level, as most spectra are, the line would lie higher by up to that top's real distance from the conduction band. The top is r²SCAN's, whose error differs between kinds of state, so a small shift between two crystals with unlike tops may be the functional's.", "A positive shift is a higher binding energy than the reference's. The initial-state part is from the level's depth in the ground state, and the screening part is positive where the hole is screened less well than in the reference. Satellites, vibrations and surfaces are left out.", "The level's depth is from the crystal's own cell, and the screening part from two runs of the supercell with the same settings, with the hole and without. There the hole's atom is a species of its own, and the others may have softer PAW files.", "The reference was calculated at its measured structure.", "The remaining notes are on the crystal's structure and ground state.", "The gap in r²SCAN+U may be too narrow, but a U on Mo or W can also open a gap in a crystal that is really a metal.", "r²SCAN+U can choose the wrong magnetic order, or give one to a crystal that really has none."], "caution": "The crystal's structure or ground state is in some doubt; see the notes after the results.", "values": {"binding_energy_from_the_valence_band_top_eV": 50.36, "binding_energy_shift_eV": 0.86, "initial_state_part_eV": -1.23, "screening_part_eV": 2.09, "counted_from": "the valence band's top", "reference_counted_from": "the Fermi level"}, "structure": {"cell": {"a": 6.344, "b": 6.128, "c": 8.976}, "sites": [["Mg", "4e", 0, 0.25, 0.6245], ["In", "4c", 0.25, 0.25, 0.25], ["Mo", "4a", 0, 0, 0], ["O", "8h", 0, 0.0089, 0.2393], ["O", "8i", 0.2397, 0.25, 0.0063]], "relaxed_in": "r²SCAN+U (U = 2.7 eV on Mo)", "starting_structure": "a calculated one from the Alexandria database"}, "ground_state": {"method": "r²SCAN+U", "program": "our DFT code", "energy_above_hull_meV_per_atom": 28, "magnetic_order": "antiferromagnetic"}, "notes_on_the_results": {"notes": ["The spins were started in the crystal's antiferromagnetic order, but without its U. The reference, magnesium, is calculated with no moments allowed, so any shift includes what the moments themselves do.", "The remaining notes are on the crystal's structure and ground state.", "A U works against bonds between atoms of Mo or W, and favours moments in their place. In this crystal, atoms of Mo or W have moments, and their polyhedra share edges or faces. Not all such neighbours really bond. But if these do, their moments, their couplings and the gap may be false, and a form with shorter bonds may be more stable. An oxide may also seem much more stable than it is: of 36 with such moments, the U lowered the energy above the hull in 28, and by over 100 meV per atom in 11."]}, "run_times": {"this_property": ["Our DFT code, PBEsol+U DFPT permittivity and Born charges with their ground state (28 atoms, 108 k-points, further k-points of its own for the field's response, spin-polarised): 3.1 min on 16 vCPUs (Intel Xeon).", "pydefect, image-charge correction: 2 s on 4 vCPUs (AMD EPYC).", "Its runs, timed or not, include those on its reference."]}}